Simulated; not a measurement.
{"formula": "NbB2", "space_group": "P6/mmm", "property": "relaxed structure and ground state", "method": {"name": "r²SCANh", "program": "dft", "in_general": "The crystal is relaxed with density functional theory in a plane-wave PAW code, using r²SCANh, a hybrid of r²SCAN with a tenth of exact exchange, with spin. DFT starts from a learned potential's guess (PET-MAD or PET-OMat) where that lies near the starting structure, and from the starting structure too where the guess goes far. A few collinear magnetic orders are tried wherever a moment survives, and the relaxation keeps the starting symmetry unless such an order lowers it. All this is at 0 K, for perfectly ordered crystals, without zero-point energy, spin–orbit coupling, a Hubbard U or long-range dispersion forces. Here r²SCAN relaxes each crystal first and searches its magnetic orders. r²SCANh then relaxes it again on a coarser k-mesh, and its energy is corrected to the usual mesh by the change that r²SCAN shows between the two. That leaves an error of about 2 meV per atom in an insulator, and up to 20 in a metal. Where both functionals give a crystal no moments and a gap of over 0.15 eV, and r²SCAN shows that the coarser mesh displaces its structure, that is corrected in the same way."}, "notes": ["r²SCANh began from r²SCAN's result, and ran on a coarser k-mesh. Its energy is corrected to the usual mesh by the change that r²SCAN shows between the two, which in a metal leaves it uncertain by 5 to 20 meV per atom."], "structure": {"cell": {"a": 3.101, "c": 3.301}, "sites": [["Nb", "1a", 0, 0, 0], ["B", "2d", "1/3", "2/3", 0.5]], "relaxed_in": "r²SCANh", "starting_structure": "a calculated one from the Materials Project", "before_relaxation": {"space_group": "P6/mmm", "cell": {"a": 3.111, "c": 3.345}, "sites": [["Nb", "1a", 0, 0, 0], ["B", "2d", "1/3", "2/3", 0.5]]}}, "values": {"volume_Å3_per_atom": 9.16, "density_g_per_cm3": 6.92, "formation_energy_eV_per_atom": -0.783, "band_gap_eV": 0.0, "magnetic_order": "none"}, "notes_on_the_results": {"notes": ["Relaxed NbB₂: space group P6/mmm, 3 atoms in the primitive cell, 9.16 Å³ per atom, 6.92 g/cm³", "Neighbours: Nb has 12 B at 2.44 Å and 8 Nb (6 at 3.10 and 2 at 3.30 Å). B has 3 B at 1.79 Å and 6 Nb at 2.44 Å.", "Formation energy: −0.783 eV per atom, from bcc Nb (space group Im-3m) and α-rhombohedral B (space group R-3m).", "Magnetism: no moments. No lower state with moments came from a search in r²SCAN, or from a start with high spins in r²SCANh.", "r²SCAN had relaxed the crystal to 9.23 Å³ per atom.", "Band gap (r²SCANh): none, so it is a metal."]}, "run_times": {"this_calculation": ["r²SCAN single point, 6 runs (3 atoms): from 2 s (11×11×11 k-mesh, light settings) to 4 s (8,820 k-points) on 4 vCPUs (AMD EPYC), summing to 18 s.", "r²SCAN relaxation, 2 runs (3 atoms, 6 steps): 4 s (1,584 k-points) and 8 s (8,820 k-points) on 4 vCPUs (AMD EPYC).", "r²SCANh single point, 3 runs (3 atoms, 10×10×10 k-mesh): from 12 s to 25 s (spin-polarised) on 16 vCPUs, summing to 62 s.", "r²SCANh relaxation (3 atoms, 10×10×10 k-mesh, 4 steps): 2.0 min on 16 vCPUs (AMD EPYC).", "Together these used 51 vCPU-minutes."]}}